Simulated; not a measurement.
{"formula": "La6NiOs2Br3", "space_group": "C2/m", "property": "plasma frequency and Fermi velocity", "method": {"name": "r²SCAN+rVV10", "program": "The DFT code and BoltzTraP2 26.3.1", "known_error": "In our tests on 28 metals, its plasma frequencies missed the measured ones by 13% in the median and were mostly too high, most of all in the magnets Fe and FeSn, at 1.7 and 2.6 times the measured."}, "notes": ["BoltzTraP2 interpolated the bands from 462 irreducible k-points. The sums over the Fermi surface are at 300 K, without spin–orbit coupling. The plasma frequency is Drude's, unscreened. All electrons are taken to have one mean free path λ, which isn't calculated. Correlations that make electrons heavier are left out."], "structure": {"cell": {"a": 7.144, "b": 12.377, "c": 8.186, "beta": 106.95}, "sites": [["La", "4i", 0.2726, 0, 0.8021], ["La", "8j", 0.2349, 0.1691, 0.1974], ["Ni", "2a", 0, 0, 0], ["Os", "4g", 0, 0.3335, 0], ["Br", "2d", 0, 0.5, 0.5], ["Br", "4h", 0, 0.1679, 0.5]], "relaxed_in": "r²SCAN+rVV10", "starting_structure": "a calculated one from the Alexandria database"}, "values": {"plasma_frequency_eV": 2.44, "rms_fermi_velocity_1e5_m_per_s": 4.11, "resistivity_times_mean_free_path_1e-16_ohm_m2": 36.4, "lowest_plasma_frequency_eV": 0.77, "highest_plasma_frequency_eV": 2.95, "resistivity_times_mean_free_path_along_best_axis_1e-16_ohm_m2": 25.2, "resistivity_times_mean_free_path_along_worst_axis_1e-16_ohm_m2": 308}, "ground_state": {"method": "r²SCAN+rVV10", "program": "dft", "energy_above_hull_meV_per_atom": 0, "magnetic_order": "none"}, "notes_on_the_results": {"notes": ["The plasma frequency is 2.95 eV along a, 2.92 along b and 0.77 normal to the ab plane, with a root mean square of 2.44. On their own k-mesh, these sums have 0.39 states per eV and atom at the Fermi level.", "The resistivity times λ is 25.2 × 10⁻¹⁶ Ω m² along a, 25.3 along b and 308 normal to the ab plane, with a harmonic mean of 36.4."]}, "run_times": {"this_property": ["r²SCAN+rVV10 single point with band energies, 5 runs (12 atoms, 180 k-points): from 24 s (bands at 72 k-points) to 61 s (bands at 462 k-points) on 16 vCPUs (Intel Xeon), summing to 3.1 min.", "BoltzTraP2, band interpolation and Boltzmann transport, 3 runs (12 atoms, 5 bands): from 3 s (72 irreducible k-points) to 4 s (462 irreducible k-points) on 4 vCPUs (AMD EPYC), summing to 11 s.", "Together these used 50 vCPU-minutes."]}}